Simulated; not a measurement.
{"series": "Pd on Al's site in different crystals", "what_changes": "the host, in order of its band gap", "about": "These values are gathered from the members' own records, and the series may have further members that aren't given here. A pair of members is compared in the methods that have both. The methods disagree on it if two put it in opposite orders, each by more than any stated margin, and it's otherwise too close to tell if one is within that margin. Signs are counted likewise. A percentage is null where the mean size is within the margin. Agreement between methods doesn't show that they're right.", "quantities": [{"quantity": "the donor level, at which it stops being positive, in eV below the conduction-band bottom", "methods_and_checks": ["Each member is one guest atom in a supercell at one k-point, corrected for the cell's size, and usually by a larger cell in r²SCAN, which in narrow gaps has four. With VASP its structures were searched for in PBEsol and relaxed in r²SCAN, with rVV10 where that is named. The hybrids HSE06 and DD-RSH-CAM, in our DFT code, start mainly from those and from each other's, and r²SCAN's levels are set against HSE06's band edges, so the three aren't independent. Spin–orbit coupling is left out. Where an element has several sites, members may be on different ones. A value that isn't settled is left out, and the members' own records have further doubts. On 104 measured levels r²SCAN was 14% of the gap off on average, which passed our mark. It missed on 3d metals on a site and in Ge. On 105 measured levels HSE06 was 13% of the gap off on average, which passed our mark. It missed on 3d metals on a site, on interstitials and in Ge. On 98 measured levels DD-RSH-CAM was 16% of the gap off on average, which passed our mark. It missed on 3d metals on a site, on interstitials, in Ge, on single acceptors, on interstitial hydrogen and on 3d metals. The tests of the method as it's run here weren't blind: the calculation, and our rules for which values count, were refined after results on those cases had been seen, though nothing was fitted to them. In earlier blind tests against measurement, all three passed our mark on hydrogen and missed it on single donors, and r²SCAN passed it on 3d metals and missed it on single acceptors. A level in the gap is never negative, so the tally of signs says nothing here."], "members": [{"member": "In3AlAs4 (P-43m)", "r²SCAN+rVV10": 0.72, "HSE06": 0.81, "DD-RSH-CAM": 0.91}, {"member": "GaAlSb2 (P-4m2)", "note": "None is counted, though there may be one, in each method."}, {"member": "Al2SbAs (P-4m2)", "r²SCAN+rVV10": 0.95, "HSE06": 1.08, "DD-RSH-CAM": 1.13}, {"member": "Ga7AlAs8 (F-43m)", "note": "None is counted, though there may be one, in r²SCAN.", "HSE06": 1.3, "DD-RSH-CAM": 1.49}, {"member": "Al4Sb3As (P-43m)", "r²SCAN+rVV10": 1.08, "HSE06": 1.21, "DD-RSH-CAM": 1.23}, {"member": "Ga3AlAs4 (P-43m)", "r²SCAN": 1.37, "HSE06": 1.45, "DD-RSH-CAM": 1.63}, {"member": "Al8SbAs7 (F-43m)", "r²SCAN": 1.29, "HSE06": 1.46, "DD-RSH-CAM": 1.52}, {"member": "AlSb (F-43m)", "note": "None is counted, though there may be one, in r²SCAN+rVV10.", "HSE06": 1.55, "DD-RSH-CAM": 1.54}, {"member": "GaAlAs2 (P-4m2)", "r²SCAN": 1.6, "HSE06": 1.71, "DD-RSH-CAM": 1.84}, {"member": "AlAs (F-43m)", "r²SCAN": 1.47, "HSE06": 1.59, "DD-RSH-CAM": 1.67}, {"member": "InAl3As4 (P-43m)", "r²SCAN": 1.64, "HSE06": 1.73, "DD-RSH-CAM": 1.79}, {"member": "Ga3AlP4 (P-43m)", "r²SCAN": 1.76, "HSE06": 1.85, "DD-RSH-CAM": 1.89}, {"member": "InAlP2 (P-4m2)", "r²SCAN": 1.85, "HSE06": 2.0, "DD-RSH-CAM": 2.05}, {"member": "AlP (F-43m)", "r²SCAN": 1.6, "HSE06": 1.74, "DD-RSH-CAM": 1.9}, {"member": "GaAl3P4 (P-43m)", "r²SCAN": 1.74, "HSE06": 1.84, "DD-RSH-CAM": 1.94}, {"member": "InAl3P4 (P-43m)", "r²SCAN": 1.75, "HSE06": 1.88, "DD-RSH-CAM": 1.95}, {"member": "YAl3N4 (Cm)", "note": "It is (+2/0) in HSE06 and DD-RSH-CAM.", "r²SCAN": 2.71, "HSE06": 2.81, "DD-RSH-CAM": 2.92}, {"member": "InAl7N8 (Cm)", "r²SCAN": 3.34, "HSE06": 3.65, "DD-RSH-CAM": 4.05}, {"member": "Al7BN8 (Cm)", "note": "It is (+2/0) in HSE06 and DD-RSH-CAM.", "r²SCAN": 3.66, "HSE06": 3.76, "DD-RSH-CAM": 3.89}, {"member": "LaAlO3 (R-3c)", "r²SCAN": 2.46, "HSE06": 2.85, "DD-RSH-CAM": 3.37}, {"member": "GaAl7N8 (Cm)", "r²SCAN": 3.94, "HSE06": 4.22, "DD-RSH-CAM": 4.68}, {"member": "ScAl7N8 (Cm)", "r²SCAN": 3.76, "HSE06": 4.0, "DD-RSH-CAM": 4.49}, {"member": "AlN (P6_3mc)", "r²SCAN": 4.17, "HSE06": 4.46, "DD-RSH-CAM": 4.94}, {"member": "Y3Al5O12 (Ia-3d)", "r²SCAN": 3.21, "HSE06": 3.46, "DD-RSH-CAM": 4.46}, {"member": "MgAl2O4 (Fd-3m)", "r²SCAN": 3.98, "HSE06": 4.2, "DD-RSH-CAM": 5.23}, {"member": "Al2O3 (R-3c)", "r²SCAN": 4.9, "HSE06": 5.2, "DD-RSH-CAM": 6.21}], "agreement": {"margin": 0.05, "all methods": {"on_each_member's_sign": {"agree": 25, "disagree": 0}, "on_each_pair's_order": {"agree": 276, "disagree": 6, "too_close_to_tell": 18}}, "DD-RSH-CAM against HSE06": {"on_each_member's_sign": {"agree": 25, "disagree": 0}, "on_each_pair's_order": {"agree": 276, "disagree": 5, "too_close_to_tell": 19}, "mean_difference": 0.276, "mean_absolute_difference_as_percent_of_the_mean_size": 11.2, "mean_absolute_difference_in_changes_between_members_as_percent_of_their_mean_size": 22.8}, "r²SCAN against HSE06": {"on_each_member's_sign": {"agree": 20, "disagree": 0}, "on_each_pair's_order": {"agree": 181, "disagree": 0, "too_close_to_tell": 9}, "mean_difference": -0.183, "mean_absolute_difference_as_percent_of_the_mean_size": 6.6, "mean_absolute_difference_in_changes_between_members_as_percent_of_their_mean_size": 7.7}, "r²SCAN+rVV10 against HSE06": {"on_each_member's_sign": {"agree": 3, "disagree": 0}, "on_each_pair's_order": {"agree": 3, "disagree": 0}, "mean_difference": -0.117, "mean_absolute_difference_as_percent_of_the_mean_size": 11.3, "mean_absolute_difference_in_changes_between_members_as_percent_of_their_mean_size": 10.0}}}, {"quantity": "the acceptor level, at which it turns negative, in eV above the valence-band top", "methods_and_checks": ["Each member is one guest atom in a supercell at one k-point, corrected for the cell's size, and usually by a larger cell in r²SCAN, which in narrow gaps has four. With VASP its structures were searched for in PBEsol and relaxed in r²SCAN, with rVV10 where that is named. The hybrids HSE06 and DD-RSH-CAM, in our DFT code, start mainly from those and from each other's, and r²SCAN's levels are set against HSE06's band edges, so the three aren't independent. Spin–orbit coupling is left out. Where an element has several sites, members may be on different ones. A value that isn't settled is left out, and the members' own records have further doubts. On 104 measured levels r²SCAN was 14% of the gap off on average, which passed our mark. It missed on 3d metals on a site and in Ge. On 105 measured levels HSE06 was 13% of the gap off on average, which passed our mark. It missed on 3d metals on a site, on interstitials and in Ge. On 98 measured levels DD-RSH-CAM was 16% of the gap off on average, which passed our mark. It missed on 3d metals on a site, on interstitials, in Ge, on single acceptors, on interstitial hydrogen and on 3d metals. The tests of the method as it's run here weren't blind: the calculation, and our rules for which values count, were refined after results on those cases had been seen, though nothing was fitted to them. In earlier blind tests against measurement, all three passed our mark on hydrogen and missed it on single donors, and r²SCAN passed it on 3d metals and missed it on single acceptors. A level in the gap is never negative, so the tally of signs says nothing here."], "members": [{"member": "In3AlAs4 (P-43m)", "r²SCAN+rVV10": 0.68, "HSE06": 0.61, "DD-RSH-CAM": 0.6}, {"member": "GaAlSb2 (P-4m2)", "note": "A spread carrier makes it less sure in HSE06 and DD-RSH-CAM. It isn't settled in r²SCAN+rVV10.", "HSE06": 0.5, "DD-RSH-CAM": 0.51}, {"member": "Al2SbAs (P-4m2)", "r²SCAN+rVV10": 0.86, "HSE06": 0.73, "DD-RSH-CAM": 0.78}, {"member": "Ga7AlAs8 (F-43m)", "r²SCAN": 0.7, "HSE06": 0.61, "DD-RSH-CAM": 0.62}, {"member": "Al4Sb3As (P-43m)", "r²SCAN+rVV10": 0.73, "HSE06": 0.62, "DD-RSH-CAM": 0.63}, {"member": "Ga3AlAs4 (P-43m)", "r²SCAN": 0.74, "HSE06": 0.7, "DD-RSH-CAM": 0.71}, {"member": "Al8SbAs7 (F-43m)", "r²SCAN": 1.04, "HSE06": 0.91, "DD-RSH-CAM": 0.96}, {"member": "AlSb (F-43m)", "r²SCAN+rVV10": 0.78, "HSE06": 0.6, "DD-RSH-CAM": 0.63}, {"member": "GaAlAs2 (P-4m2)", "r²SCAN": 0.89, "HSE06": 0.8, "DD-RSH-CAM": 0.83}, {"member": "AlAs (F-43m)", "r²SCAN": 0.94, "HSE06": 0.81, "DD-RSH-CAM": 0.83}, {"member": "InAl3As4 (P-43m)", "r²SCAN": 0.92, "HSE06": 0.83, "DD-RSH-CAM": 0.84}, {"member": "Ga3AlP4 (P-43m)", "r²SCAN": 0.95, "HSE06": 0.86, "DD-RSH-CAM": 0.92}, {"member": "InAlP2 (P-4m2)", "r²SCAN": 0.9, "HSE06": 0.76, "DD-RSH-CAM": 0.82}, {"member": "AlP (F-43m)", "r²SCAN": 1.22, "HSE06": 1.08, "DD-RSH-CAM": 1.18}, {"member": "GaAl3P4 (P-43m)", "r²SCAN": 1.19, "HSE06": 1.06, "DD-RSH-CAM": 1.14}, {"member": "InAl3P4 (P-43m)", "r²SCAN": 1.15, "HSE06": 1.03, "DD-RSH-CAM": 1.07}, {"member": "YAl3N4 (Cm)", "r²SCAN": 1.93, "HSE06": 1.71, "DD-RSH-CAM": 1.93}, {"member": "InAl7N8 (Cm)", "r²SCAN": 2.4, "HSE06": 2.12, "DD-RSH-CAM": 2.55}, {"member": "Al7BN8 (Cm)", "r²SCAN": 2.51, "HSE06": 2.26, "DD-RSH-CAM": 2.59}, {"member": "LaAlO3 (R-3c)", "r²SCAN": 3.16, "HSE06": 2.96, "DD-RSH-CAM": 3.26}, {"member": "GaAl7N8 (Cm)", "r²SCAN": 2.69, "HSE06": 2.4, "DD-RSH-CAM": 2.86}, {"member": "ScAl7N8 (Cm)", "r²SCAN": 2.41, "HSE06": 2.15, "DD-RSH-CAM": 2.57}, {"member": "AlN (P6_3mc)", "r²SCAN": 2.78, "HSE06": 2.48, "DD-RSH-CAM": 2.97}, {"member": "Y3Al5O12 (Ia-3d)", "r²SCAN": 3.55, "HSE06": 3.34, "DD-RSH-CAM": 4.0}, {"member": "MgAl2O4 (Fd-3m)", "r²SCAN": 3.97, "HSE06": 3.76, "DD-RSH-CAM": 4.62}, {"member": "Al2O3 (R-3c)", "r²SCAN": 3.91, "HSE06": 3.6, "DD-RSH-CAM": 4.33}], "agreement": {"margin": 0.05, "all methods": {"on_each_member's_sign": {"agree": 26, "disagree": 0}, "on_each_pair's_order": {"agree": 298, "disagree": 0, "too_close_to_tell": 27}}, "DD-RSH-CAM against HSE06": {"on_each_member's_sign": {"agree": 26, "disagree": 0}, "on_each_pair's_order": {"agree": 300, "disagree": 0, "too_close_to_tell": 25}, "mean_difference": 0.21, "mean_absolute_difference_as_percent_of_the_mean_size": 13.9, "mean_absolute_difference_in_changes_between_members_as_percent_of_their_mean_size": 24.0}, "r²SCAN against HSE06": {"on_each_member's_sign": {"agree": 21, "disagree": 0}, "on_each_pair's_order": {"agree": 195, "disagree": 0, "too_close_to_tell": 15}, "mean_difference": 0.177, "mean_absolute_difference_as_percent_of_the_mean_size": 10.3, "mean_absolute_difference_in_changes_between_members_as_percent_of_their_mean_size": 8.1}, "r²SCAN+rVV10 against HSE06": {"on_each_member's_sign": {"agree": 4, "disagree": 0}, "on_each_pair's_order": {"agree": 3, "disagree": 0, "too_close_to_tell": 3}, "mean_difference": 0.123, "mean_absolute_difference_as_percent_of_the_mean_size": 19.1, "mean_absolute_difference_in_changes_between_members_as_percent_of_their_mean_size": 87.5}}}, {"quantity": "formation energy from the elements at 0 K, with the Fermi level in mid-gap, in eV", "methods_and_checks": ["The guest comes from its element at 0 K, and any atom that it replaces returns to its own, so no compound limits their chemical potentials. The Fermi level is in the middle of HSE06's gap, and each method has its own lowest charge there. The elements have r²SCAN's structures and magnetic orders in each method, but for weak moments and moves worth under 0.05 eV, and any change that r²SCAN found in a larger supercell is added in each. Unless it's noted otherwise, the r²SCAN and rev-vdW-DF2 values are VASP's, shifted by our DFT code's difference from it on single points in r²SCAN. The HSE06 value comes from the same code and supercells as its levels, with no dispersion forces. The rev-vdW-DF2 value comes from single points in VASP on r²SCAN's structures and spins, at each charge within 0.5 eV of the lowest in r²SCAN. HSE06's and rev-vdW-DF2's formation energies haven't been checked against measurements."], "members": [{"member": "In3AlAs4 (P-43m)", "note": "HSE06's value rests on elemental Pd, and a hybrid is poorly suited to a metal with partly filled d bands.", "r²SCAN+rVV10": 2.56, "HSE06": 2.4, "rev-vdW-DF2": 2.23}, {"member": "GaAlSb2 (P-4m2)", "note": "HSE06's value rests on elemental Pd, and a hybrid is poorly suited to a metal with partly filled d bands.", "r²SCAN+rVV10": 1.57, "HSE06": 1.32, "rev-vdW-DF2": 1.37}, {"member": "Al2SbAs (P-4m2)", "note": "HSE06's value rests on elemental Pd, and a hybrid is poorly suited to a metal with partly filled d bands.", "r²SCAN+rVV10": 1.8, "HSE06": 1.56, "rev-vdW-DF2": 1.6}, {"member": "Ga7AlAs8 (F-43m)", "note": "The charge in mid-gap is −1 in r²SCAN, −1 in HSE06, 0 in rev-vdW-DF2. HSE06's value rests on elemental Pd, and a hybrid is poorly suited to a metal with partly filled d bands.", "r²SCAN": 2.37, "HSE06": 2.24, "rev-vdW-DF2": 2.09}, {"member": "Al4Sb3As (P-43m)", "note": "The charge in mid-gap is 0 in r²SCAN+rVV10, −1 in HSE06, 0 in rev-vdW-DF2. HSE06's value rests on elemental Pd, and a hybrid is poorly suited to a metal with partly filled d bands.", "r²SCAN+rVV10": 1.74, "HSE06": 1.41, "rev-vdW-DF2": 1.54}, {"member": "Ga3AlAs4 (P-43m)", "note": "The charge in mid-gap is −1 in r²SCAN, −1 in HSE06, 0 in rev-vdW-DF2. HSE06's value rests on elemental Pd, and a hybrid is poorly suited to a metal with partly filled d bands.", "r²SCAN": 2.37, "HSE06": 2.2, "rev-vdW-DF2": 2.23}, {"member": "Al8SbAs7 (F-43m)", "note": "HSE06's value rests on elemental Pd, and a hybrid is poorly suited to a metal with partly filled d bands.", "r²SCAN": 2.12, "HSE06": 1.97, "rev-vdW-DF2": 1.92}, {"member": "AlSb (F-43m)", "note": "HSE06's value rests on elemental Pd, and a hybrid is poorly suited to a metal with partly filled d bands.", "r²SCAN+rVV10": 1.67, "HSE06": 1.35, "rev-vdW-DF2": 1.41}, {"member": "GaAlAs2 (P-4m2)", "note": "HSE06's value rests on elemental Pd, and a hybrid is poorly suited to a metal with partly filled d bands.", "r²SCAN": 2.48, "HSE06": 2.28, "rev-vdW-DF2": 2.33}, {"member": "AlAs (F-43m)", "note": "The charge in mid-gap is −1 in r²SCAN, −1 in HSE06, 0 in rev-vdW-DF2. HSE06's value rests on elemental Pd, and a hybrid is poorly suited to a metal with partly filled d bands.", "r²SCAN": 2.69, "HSE06": 2.42, "rev-vdW-DF2": 2.54}, {"member": "InAl3As4 (P-43m)", "note": "HSE06's value rests on elemental Pd, and a hybrid is poorly suited to a metal with partly filled d bands.", "r²SCAN": 2.38, "HSE06": 2.12, "rev-vdW-DF2": 2.25}, {"member": "Ga3AlP4 (P-43m)", "note": "HSE06's value rests on elemental Pd, and a hybrid is poorly suited to a metal with partly filled d bands.", "r²SCAN": 2.46, "HSE06": 2.33, "rev-vdW-DF2": 2.36}, {"member": "InAlP2 (P-4m2)", "note": "HSE06's value rests on elemental Pd, and a hybrid is poorly suited to a metal with partly filled d bands.", "r²SCAN": 2.28, "HSE06": 2.08, "rev-vdW-DF2": 2.08}, {"member": "AlP (F-43m)", "note": "The charge in mid-gap is 0 in r²SCAN, −1 in HSE06, 0 in rev-vdW-DF2. HSE06's value rests on elemental Pd, and a hybrid is poorly suited to a metal with partly filled d bands.", "r²SCAN": 2.94, "HSE06": 2.8, "rev-vdW-DF2": 2.75}, {"member": "GaAl3P4 (P-43m)", "note": "The charge in mid-gap is 0 in r²SCAN, −1 in HSE06, −1 in rev-vdW-DF2. HSE06's value rests on elemental Pd, and a hybrid is poorly suited to a metal with partly filled d bands.", "r²SCAN": 2.83, "HSE06": 2.66, "rev-vdW-DF2": 2.76}, {"member": "InAl3P4 (P-43m)", "note": "The charge in mid-gap is −1 in r²SCAN, −1 in HSE06, 0 in rev-vdW-DF2. HSE06's value rests on elemental Pd, and a hybrid is poorly suited to a metal with partly filled d bands.", "r²SCAN": 2.68, "HSE06": 2.47, "rev-vdW-DF2": 2.55}, {"member": "YAl3N4 (Cm)", "note": "The charge in mid-gap is 0 in r²SCAN, −1 in HSE06, 0 in rev-vdW-DF2. HSE06's value rests on elemental Pd, and a hybrid is poorly suited to a metal with partly filled d bands.", "r²SCAN": 5.92, "HSE06": 5.75, "rev-vdW-DF2": 5.74}, {"member": "InAl7N8 (Cm)", "note": "The charge in mid-gap is 0 in r²SCAN, −1 in HSE06, 0 in rev-vdW-DF2. HSE06's value rests on elemental Pd, and a hybrid is poorly suited to a metal with partly filled d bands.", "r²SCAN": 7.04, "HSE06": 6.8, "rev-vdW-DF2": 7.05}, {"member": "Al7BN8 (Cm)", "note": "The charge in mid-gap is −1 in r²SCAN, −1 in HSE06, 0 in rev-vdW-DF2. HSE06's value rests on elemental Pd, and a hybrid is poorly suited to a metal with partly filled d bands.", "r²SCAN": 6.69, "HSE06": 6.37, "rev-vdW-DF2": 6.45}, {"member": "LaAlO3 (R-3c)", "note": "The charge in mid-gap is +1 in r²SCAN, 0 in HSE06, +1 in rev-vdW-DF2. HSE06's value rests on elemental Pd, and a hybrid is poorly suited to a metal with partly filled d bands.", "r²SCAN": 8.51, "HSE06": 8.45, "rev-vdW-DF2": 8.35}, {"member": "GaAl7N8 (Cm)", "note": "The charge in mid-gap is 0 in r²SCAN, −1 in HSE06, −1 in rev-vdW-DF2. HSE06's value rests on elemental Pd, and a hybrid is poorly suited to a metal with partly filled d bands.", "r²SCAN": 7.36, "HSE06": 7.04, "rev-vdW-DF2": 7.32}, {"member": "ScAl7N8 (Cm)", "note": "HSE06's value rests on elemental Pd, and a hybrid is poorly suited to a metal with partly filled d bands.", "r²SCAN": 6.78, "HSE06": 6.48, "rev-vdW-DF2": 6.67}, {"member": "AlN (P6_3mc)", "note": "HSE06's value rests on elemental Pd, and a hybrid is poorly suited to a metal with partly filled d bands.", "r²SCAN": 7.34, "HSE06": 6.96, "rev-vdW-DF2": 7.23}, {"member": "Y3Al5O12 (Ia-3d)", "note": "The charge in mid-gap is 0 in r²SCAN, 0 in HSE06, +1 in rev-vdW-DF2. HSE06's value rests on elemental Pd, and a hybrid is poorly suited to a metal with partly filled d bands.", "r²SCAN": 8.13, "HSE06": 7.89, "rev-vdW-DF2": 8.02}, {"member": "MgAl2O4 (Fd-3m)", "note": "HSE06's value rests on elemental Pd, and a hybrid is poorly suited to a metal with partly filled d bands.", "r²SCAN": 7.82, "HSE06": 7.64, "rev-vdW-DF2": 7.76}, {"member": "Al2O3 (R-3c)", "note": "The charge in mid-gap is −1 in r²SCAN, −1 in HSE06, 0 in rev-vdW-DF2. HSE06's value rests on elemental Pd, and a hybrid is poorly suited to a metal with partly filled d bands.", "r²SCAN": 8.37, "HSE06": 7.9, "rev-vdW-DF2": 8.48}], "agreement": {"margin": 0.1, "all methods": {"on_each_member's_sign": {"agree": 26, "disagree": 0}, "on_each_pair's_order": {"agree": 295, "disagree": 2, "too_close_to_tell": 28}}, "rev-vdW-DF2 against HSE06": {"on_each_member's_sign": {"agree": 26, "disagree": 0}, "on_each_pair's_order": {"agree": 299, "disagree": 2, "too_close_to_tell": 24}, "mean_difference": 0.0842, "mean_absolute_difference_as_percent_of_the_mean_size": 3.1, "mean_absolute_difference_in_changes_between_members_as_percent_of_their_mean_size": 5.8}, "r²SCAN against HSE06": {"on_each_member's_sign": {"agree": 21, "disagree": 0}, "on_each_pair's_order": {"agree": 192, "disagree": 0, "too_close_to_tell": 18}, "mean_difference": 0.224, "mean_absolute_difference_as_percent_of_the_mean_size": 4.9, "mean_absolute_difference_in_changes_between_members_as_percent_of_their_mean_size": 3.8}, "r²SCAN+rVV10 against HSE06": {"on_each_member's_sign": {"agree": 5, "disagree": 0}, "on_each_pair's_order": {"agree": 6, "disagree": 0, "too_close_to_tell": 4}, "mean_difference": 0.26, "mean_absolute_difference_as_percent_of_the_mean_size": 16.2, "mean_absolute_difference_in_changes_between_members_as_percent_of_their_mean_size": 17.7}}}]}